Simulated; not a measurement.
{"material": "amorphous Si₇₄K₂₆ oxide", "family": "silicate glasses and oxynitrides", "design": {"base": "Si", "second": "K", "second_percent": 26, "third": null, "third_percent": 0, "fourth": null, "fourth_percent": 0, "nitrogen": 0}, "nominal_atomic_percent": {"K": 9.96, "O": 61.69, "Si": 28.35}, "method": "One cell of this glass, which learned potentials quenched from the melt and DFT then relaxed. One cell's values scatter about the glass's. Springs kept the hot anions from pairing. So fast a quench leaves more disorder than a real glass has, and the composition may really crystallise or unmix. VASP then calculated the cells in r²SCAN+rVV10 at one k-point, without spin. A cell counts as relaxed if no force is over 0.15 eV/Å. A learned potential proposes how the ions follow a strain or a field, and directions in which it slides are pinned. That can leave one cell's modulus a fifth too high. The moduli are Voigt's averages, an upper bound. Neighbours are counted within 1.32 times the cation's usual distance to its three nearest anions, and their means are over the cations. The mean bond length averages each kind of bond's median. The formation energy is from the elements' crystals and molecules, whose runs had their own cutoff and k-meshes, with no correction. The electrons' responses are plain r²SCAN's. The spectrum is of independent electrons on a finer mesh, with the empty bands raised by HSE06's shift. Tauc's line is fitted where α is 30,000 to 200,000 per cm, and no gap is given where it ends well below the cells' lowest transitions. The index is at 633 nm, from ε∞ in a finite field, with that spectrum's dispersion.", "check_against_measurements": {"summary": "Against measurements on dense films and bulk glasses of oxides and oxynitrides, this method's mean error, and its root-mean-square error in a change, were: density 1% low and 5% (45 cases); Young's modulus 18% low and 21% (29 cases); index 1% high and 3% (34 cases); dielectric constant κ 3% low and 37% (76 cases); Tauc gap 13% low and 23% (31 cases, and 1 with no value). Over amorphous materials of all sorts, they were 1% high and 2% for 50 bond lengths, and 1% high and 13% for 53 coordination numbers. No formation energy or thermal conductivity was compared.", "properties": {"density": {"bar": "met", "least_change_taken_as_resolved": "12%"}, "Young's modulus": {"bar": "missed, with an error in a change of 21% (23% among films), against a bar of 11% and 64% for predicting no change", "least_change_taken_as_resolved": "26%"}, "refractive index": {"bar": "missed, with an error in a change of 4.1% among films, against a bar of 3.5% and 19% for predicting no change", "least_change_taken_as_resolved": "7%"}, "dielectric constant κ": {"bar": "missed, with an error in a change of 37% (45% among films), against a bar of 15% and 90% for predicting no change", "least_change_taken_as_resolved": "57%"}, "Tauc gap": {"bar": "missed, with an error in a change of 23%, against a bar of 9% and 39% for predicting no change", "least_change_taken_as_resolved": "26%"}, "mean bond length": {"bar": "missed, with an error in a change of 2.7% among films, against a bar of 2% and 22% for predicting no change", "least_change_taken_as_resolved": "4%"}, "mean coordination number": {"bar": "missed, with an error in a change of 13% (15% among films), against a bar of 10% and 69% for predicting no change", "least_change_taken_as_resolved": "17%"}}}, "atoms_in_the_cell": {"K": 10, "O": 63, "Si": 29}, "density_g_per_cm3": 2.16, "youngs_modulus_gpa": 38.493, "mean_coordination": 4.462, "mean_bond_length_angstrom": 2.014, "formation_energy_ev_per_atom": -2.842, "bulk_modulus_gpa": 21.975, "shear_modulus_gpa": 15.932, "failures": [], "structure_from_the_learned_potential": {"cubic_cell_side_angstrom": 11.88, "positions_angstrom": {"K": [[8.434, 1.587, 8.057], [6.824, 4.055, 4.831], [5.295, 0.42, 4.518], [7.833, 2.841, 0.994], [4.298, 1.969, 1.443], [9.465, 8.006, 9.719], [11.458, 10.413, 6.689], [1.143, 2.732, 1.453], [10.25, 0.454, 0.118], [6.016, 9.711, 0.149]], "O": [[1.481, 4.346, 6.369], [2.43, 10.192, 7.685], [10.436, 2.478, 1.688], [9.375, 2.376, 10.472], [1.865, 2.987, 8.55], [9.336, 6.606, 4.634], [3.962, 7.478, 3.542], [11.872, 2.179, 6.799], [4.781, 6.308, 1.301], [2.558, 10.662, 10.359], [8.492, 11.82, 3.593], [6.438, 4.267, 10.863], [6.586, 7.727, 2.411], [11.537, 8.803, 8.539], [1.119, 6.906, 7.289], [0.047, 6.238, 4.607], [6.752, 9.2, 7.666], [7.177, 6.403, 9.477], [0.623, 0.376, 5.019], [6.734, 6.712, 6.801], [5.942, 4.629, 8.281], [0.209, 7.73, 2.459], [8.861, 2.54, 3.89], [1.686, 8.298, 4.581], [7.342, 1.336, 5.68], [9.95, 0.84, 5.6], [3.761, 0.746, 9.11], [10.402, 4.668, 6.052], [2.989, 5.329, 8.231], [8.728, 8.598, 6.182], [4.089, 3.601, 9.904], [11.463, 2.558, 4.166], [2.923, 11.268, 5.262], [2.594, 7.912, 1.203], [2.26, 1.215, 11.534], [2.473, 1.867, 6.135], [2.127, 8.203, 9.387], [7.161, 6.524, 0.219], [3.802, 8.83, 5.862], [2.751, 1.36, 3.497], [4.873, 10.881, 6.912], [4.513, 9.436, 9.1], [1.947, 4.77, 10.605], [10.292, 4.627, 3.311], [6.447, 0.991, 2.276], [6.806, 4.954, 2.412], [4.79, 0.261, 11.171], [0.464, 6.329, 0.287], [6.11, 2.11, 9.441], [6.463, 10.301, 2.91], [0.109, 6.443, 9.631], [6.267, 11.433, 9.044], [8.056, 4.256, 7.27], [3.114, 6.293, 5.719], [8.613, 8.886, 3.556], [6.446, 8.573, 4.977], [9.032, 6.285, 7.871], [2.221, 5.843, 2.281], [8.962, 5.027, 10.792], [11.363, 4.197, 11.001], [10.975, 8.689, 4.69], [8.1, 11.147, 0.96], [10.329, 4.059, 8.642]], "Si": [[2.705, 4.153, 9.317], [2.15, 5.724, 6.894], [0.274, 7.745, 4.081], [5.654, 3.697, 9.549], [7.428, 11.618, 2.311], [9.959, 3.803, 10.248], [8.54, 1.129, 4.696], [5.621, 10.212, 8.18], [3.53, 6.865, 2.101], [9.419, 8.214, 4.762], [11.401, 1.513, 5.381], [6.987, 8.884, 3.451], [2.209, 0.826, 4.855], [7.303, 5.664, 7.951], [7.139, 8.235, 6.411], [1.262, 6.968, 1.498], [10.244, 2.997, 3.139], [3.156, 7.697, 4.929], [0.486, 5.431, 10.821], [10.498, 5.472, 4.651], [9.591, 4.834, 7.441], [2.868, 9.612, 9.17], [7.437, 5.566, 10.837], [1.476, 2.834, 6.978], [3.437, 10.307, 6.411], [3.128, 0.31, 10.628], [0.707, 7.665, 8.696], [5.3, 0.727, 9.669], [6.409, 6.265, 1.685]]}}, "structure_relaxed_by_dft": {"cubic_cell_side_angstrom": 11.939, "positions_angstrom": {"K": [[8.501, 1.628, 8.092], [6.869, 4.053, 4.868], [5.323, 0.422, 4.562], [7.863, 2.856, 1.008], [4.295, 1.877, 1.442], [9.584, 7.941, 9.875], [11.567, 10.42, 6.709], [1.144, 2.667, 1.5], [10.275, 0.484, 0.167], [6.025, 9.835, 0.158]], "O": [[1.48, 4.38, 6.397], [2.443, 10.249, 7.697], [10.471, 2.534, 1.708], [9.402, 2.412, 10.546], [1.869, 3.001, 8.568], [9.39, 6.642, 4.686], [3.977, 7.489, 3.591], [11.919, 2.206, 6.821], [4.817, 6.266, 1.381], [2.595, 10.731, 10.365], [8.533, 11.869, 3.622], [6.463, 4.278, 10.882], [6.599, 7.781, 2.397], [11.591, 8.835, 8.607], [1.102, 6.941, 7.333], [0.042, 6.268, 4.644], [6.782, 9.27, 7.661], [7.211, 6.436, 9.526], [0.617, 0.382, 5.054], [6.786, 6.768, 6.838], [5.968, 4.683, 8.306], [0.236, 7.737, 2.474], [8.907, 2.534, 3.923], [1.682, 8.323, 4.615], [7.383, 1.328, 5.716], [9.998, 0.837, 5.626], [3.784, 0.764, 9.097], [10.456, 4.708, 6.119], [2.968, 5.359, 8.282], [8.774, 8.66, 6.188], [4.111, 3.62, 9.909], [11.505, 2.552, 4.187], [2.926, 11.346, 5.283], [2.641, 7.907, 1.237], [2.291, 1.235, 11.532], [2.46, 1.894, 6.144], [2.148, 8.256, 9.408], [7.156, 6.527, 0.217], [3.812, 8.901, 5.865], [2.73, 1.373, 3.506], [4.89, 10.95, 6.918], [4.537, 9.492, 9.095], [1.947, 4.742, 10.655], [10.327, 4.644, 3.385], [6.478, 0.993, 2.321], [6.924, 5.009, 2.459], [4.821, 0.288, 11.163], [0.524, 6.338, 0.297], [6.133, 2.138, 9.422], [6.507, 10.348, 2.936], [0.154, 6.477, 9.7], [6.293, 11.504, 9.041], [8.101, 4.299, 7.33], [3.115, 6.351, 5.784], [8.654, 8.899, 3.551], [6.487, 8.602, 4.983], [9.08, 6.338, 7.921], [2.241, 5.847, 2.335], [8.987, 5.065, 10.852], [11.395, 4.251, 11.071], [11.024, 8.724, 4.681], [8.125, 11.213, 0.981], [10.368, 4.102, 8.713]], "Si": [[2.708, 4.16, 9.351], [2.14, 5.761, 6.94], [0.273, 7.769, 4.099], [5.678, 3.726, 9.557], [7.46, 11.675, 2.344], [9.995, 3.841, 10.319], [8.584, 1.121, 4.728], [5.646, 10.274, 8.181], [3.564, 6.858, 2.152], [9.464, 8.253, 4.772], [11.447, 1.517, 5.413], [7.024, 8.916, 3.456], [2.202, 0.839, 4.875], [7.341, 5.717, 7.992], [7.185, 8.286, 6.423], [1.301, 6.97, 1.525], [10.282, 3.022, 3.176], [3.161, 7.74, 4.968], [0.507, 5.445, 10.882], [10.549, 5.504, 4.712], [9.636, 4.88, 7.507], [2.89, 9.665, 9.182], [7.453, 5.585, 10.884], [1.467, 2.863, 6.995], [3.45, 10.375, 6.421], [3.156, 0.327, 10.621], [0.719, 7.704, 8.748], [5.329, 0.751, 9.654], [6.458, 6.291, 1.71]]}}, "run_times": ["melt and quench on the learned potential PET-MAD-S 1.6 (with VASP's single points, to correct its pressure), 6 runs (99 to 102 atoms): 3,376 to 11,395 s each on 4 vCPUs (AMD EPYC, Intel Xeon).", "r²SCAN+rVV10 relaxation in VASP, 6 runs (99 to 102 atoms): 504 to 870 s each on 16 vCPUs (AMD EPYC, Intel Xeon).", "r²SCAN response to a field in VASP, 4 runs (99 to 102 atoms): 1,040 to 2,027 s each on 16 vCPUs (AMD EPYC, Intel Xeon).", "r²SCAN+rVV10 force constants in VASP, 4 runs (99 to 102 atoms): 792 to 967 s each on 16 vCPUs (AMD EPYC).", "r²SCAN+rVV10 elastic constants in VASP, 6 runs (99 to 102 atoms): 895 to 1,965 s each on 16 vCPUs (AMD EPYC, Intel Xeon).", "HSE06 levels in VASP, 4 runs (99 to 102 atoms): 201 to 250 s each on 16 vCPUs (AMD EPYC, Intel Xeon).", "r²SCAN optical spectrum in VASP, 4 runs (99 to 102 atoms): 715 to 1,168 s each on 16 vCPUs (AMD EPYC, Intel Xeon).", "r²SCAN response to a field in VASP (again, by damped steps, as the Born charges had missed their sum rule), 2 runs (99 to 102 atoms): 2,316 to 2,918 s each on 16 vCPUs (AMD EPYC)."]}